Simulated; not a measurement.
{"formula": "MgCu6Al2", "space_group": "C2/c", "property": "electric field gradients and quadrupole couplings", "method": {"name": "r²SCAN", "program": "dft", "known_error": "In our tests on 74 crystals, 83 quadrupole couplings of various elements lay typically 10% from the measured ones, and within 25% four times in five, though small ones can be far off."}, "notes": ["The gradients are for atoms at rest. Vzz is the tensor's principal value of largest size. A coupling is the size of eQVzz/h, for the isotope's tabulated quadrupole moment Q (Stone, IAEA, INDC(NDS)-0833, 2021). A site's number counts its element's sites in the structure's order."], "caution": "Some of these results are doubtful; see the notes after them.", "structure": {"cell": {"a": 12.068, "b": 8.69, "c": 4.451, "beta": 97.95}, "sites": [["Mg", "4e", 0, 0.1211, 0.25], ["Cu", "8f", 0.0546, 0.3782, 0.5373], ["Cu", "8f", 0.1225, 0.1318, 0.801], ["Cu", "8f", 0.2283, 0.1227, 0.3564], ["Al", "8f", 0.1632, 0.3736, 0.0931]], "relaxed_in": "r²SCAN", "starting_structure": "a calculated one from the Alexandria database"}, "values": {"sites": {"Mg": {"Vzz_1e21_V_per_m2": -0.29, "asymmetry": 0.2, "isotope": "25Mg", "quadrupole_coupling_size_MHz": 1.4, "highest_NQR_line_MHz": 0.418}, "Cu1": {"Vzz_1e21_V_per_m2": -2.56, "asymmetry": 0.58, "Vzz_axis": "at 81° to its shortest bond (to Cu)", "isotope": "63Cu", "quadrupole_coupling_size_MHz": 13.6, "highest_NQR_line_MHz": 7.2}, "Cu2": {"Vzz_1e21_V_per_m2": -2.24, "asymmetry": 0.84, "Vzz_axis": "at 87° to its shortest bond (to Al)", "isotope": "63Cu", "quadrupole_coupling_size_MHz": 11.9, "highest_NQR_line_MHz": 6.62}, "Cu3": {"Vzz_1e21_V_per_m2": -2.19, "asymmetry": 0.54, "Vzz_axis": "at 85° to its shortest bond (to Cu)", "isotope": "63Cu", "quadrupole_coupling_size_MHz": 11.6, "highest_NQR_line_MHz": 6.09}, "Al": {"Vzz_1e21_V_per_m2": 0.41, "asymmetry": 0.92, "isotope": "27Al", "quadrupole_coupling_size_MHz": 1.45, "highest_NQR_line_MHz": 0.39}}}, "ground_state": {"method": "r²SCAN", "program": "dft", "energy_above_hull_meV_per_atom": 76, "magnetic_order": "none"}, "notes_on_the_results": {"notes": ["At Cu3, a coarser mesh of k-points changes the gradient by 5%.", "By Löwdin's projections, Cu1's d orbitals hold 9.76 electrons, and dxy + dx²−y² − (dxz + dyz)/2 − dz² is −0.01, with z along the axis of Vzz; Cu2's d orbitals hold 9.79 electrons, and dxy + dx²−y² − (dxz + dyz)/2 − dz² is −0.01, with z along the axis of Vzz; Cu3's d orbitals hold 9.75 electrons, and dxy + dx²−y² − (dxz + dyz)/2 − dz² is −0.03, with z along the axis of Vzz. These counts move charge from anions to cations, so they compare only between sites with like neighbours, and to about 0.03 electron. A positive imbalance makes Vzz more positive, but uneven p orbitals, which aren't counted, often outweigh it.", "At Mg and Al, a coarser mesh of k-points may change the gradient by up to a quarter, or by 0.04 × 10²¹ V/m² where it is small.", "Where the asymmetry is near 1, Vzz's sign and axis say little."]}, "run_times": {"this_property": ["r²SCAN single point with electric field gradients, 2 runs (18 atoms): 22 s (384 k-points) and 37 s (840 k-points) on 16 vCPUs.", "r²SCAN single point (18 atoms, 384 k-points): 55 s on 16 vCPUs (Intel Xeon).", "Together these used 30 vCPU-minutes."]}}